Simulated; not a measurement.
{"material": "Ni₃Si on GaN(000-1)", "family": "contacts to nitride semiconductors", "design": {"semiconductor": "GaN", "face": "(000-1)", "contact": "Ni3Si"}, "name": "Ni₃Si on GaN(000-1)", "semiconductor": "GaN", "semiconductor_face": "(000-1)", "contact": "Ni3Si", "contact_structure": "Cu₃Au type", "contact_space_group": "Pm-3m", "spin": "none, so any magnetic order is left out", "terminating_element": null, "segregated_element": null, "method": "Periodic cells of alternating semiconductor and contact, each with two interfaces and its own orientation of the contact, which takes the strain. The learned potential PET-MAD chose each cell's endings and arrangement. Our DFT code then relaxed all but the semiconductor's middle in r²SCAN (PAW, 480 eV). A barrier joins r²SCAN's Fermi level to the bulk's HSE06 band edges through the electrostatic potential in that middle, with spin–orbit coupling in the valence edge. It is the named face's, and the interface energy is the mean of that face's and the opposite one's. The interface energy is against the bulk semiconductor and the strained contact, whose strain energy is the learned potential's, at the chemical potentials given, which are in the middle of any range that is left free, and against the pure element for any added atoms. That with no reservoir has each cell at the potentials that favour it least, of those that the two crystals allow. A relaxation has settled once its forces are under 0.12 eV/Å and the next step promises under 0.03 eV, or once they are under 0.35 eV/Å and two steps have gained under 0.03 eV.", "check_against_measurements": {"summary": "This method failed its comparison with measurements on such contacts. Against published electron barriers of 13 contacts on GaN and AlN, it was 1.16 eV off (root mean square), though studies of n-type and p-type layers differ by more than that among themselves. Within one study, the difference between two contacts was 1.00 eV off, which is worse than the 0.42 eV of predicting none. AlGaN₂, BN, most compounds and interface energies are unchecked. That comparison came before the search was made to favour stoichiometric faces, and a rerun of most of its cases was still worse than predicting none. The calculated gaps of GaN and AlN are 3.15 and 5.61 eV, against a measured 3.43 (Liu et al., MRS Proceedings) and 6.02 (Physical Review B 82, 075208, 2010). So these values are this method's, and aren't known to be a real contact's.", "properties": {}}, "notes": ["with one cell, the barrier is that of the arrangement found, and another search could give a different one", "on this polar face the barrier is rough, as the potential's slope in the semiconductor's middle is followed in a straight line to the face", "every interface is clean and at 0 K; the search lets the outer 3 to 4 Å of each crystal mix, which for a reactive metal can take up most or all of the contact, as that may be only 11 Å thick", "the search is short and can miss the lowest arrangement, and the barriers have no image lowering or band bending", "the k-mesh is shifted to leave out the zone's centre, so states at a band's very edge aren't sampled; a negative barrier means that the Fermi level lies in the band, and its size is rough", "VASP supplied the band edges' small steps from the k-mesh to the true extrema, and the spin–orbit shift", "in choosing the cells, any more or less N than a stoichiometric face has was priced at whichever end of the semiconductor's range of chemical potentials favours it least", "the search could add or remove outer atoms, so the element that meets the contact needn't be the one that usually ends this face"], "electron_barrier_eV": 0.33, "hole_barrier_eV": 2.83, "hse06_band_gap_eV": 3.15, "interface_energy_J_per_m2": 1.7, "interface_energy_with_no_reservoir_J_per_m2": 2.19, "values_are": "means over the cells", "cells_without_a_result": 0, "barrier_standard_error_eV": 0.27, "barrier_standard_error_is": "from the 0.27 eV by which such a contact's cells usually scatter", "chemical_potentials_against_the_elements_eV": {"Ga": -0.65, "N": -0.65, "Ni": -0.29, "Si": -0.87}, "cells": [{"contact_face": "(111)", "contact_strains_percent": [-0.6, -0.6], "area_angstrom2": 61.6, "formula": "Ga63N63Ni56Si23", "electron_barrier_eV": 0.33, "hole_barrier_eV": 2.83, "interface_energy_J_per_m2": 1.7, "rough_electron_barrier_at_the_opposite_face_eV": 1.44, "k_mesh": [4, 4, 1], "largest_force_eV_per_angstrom": 0.107, "relaxation_settled": true, "thickest_mixed_layer_angstrom": 0.0, "contact_atoms": 79, "contact_atoms_over_3.6_angstrom_from_the_semiconductors": 57, "structure_from_the_learned_potential": {"lattice_angstrom": [[6.377, 5.523, 0.0], [-7.971, 2.761, 0.0], [-4.067, 0.126, 37.504]], "species": ["Si", "Ni", "Ni", "Ni", "Ni", "Si", "Si", "Ni", "Ni", "Ni", "Ni", "Ni", "Si", "Ni", "Si", "Si", "Ni", "Si", "Ni", "Ni", "Ni", "Ni", "Ni", "Ni", "Ga", "Ga", "Ga", "Ga", "Ga", "Ga", "Ga", "N", "N", "N", "N", "N", "N", "N", "Ga", "Ga", "Ga", "Ga", "Ga", "Ga", "Ga", "N", "N", "N", "N", "N", "N", "N", "Ga", "Ga", "Ga", "Ga", "Ga", "Ga", "Ga", "N", "N", "N", "N", "N", "N", "N", "Ga", "Ga", "Ga", "Ga", "Ga", "Ga", "Ga", "N", "N", "N", "N", "N", "N", "N", "Ga", "Ga", "Ga", "Ga", "Ga", "Ga", "Ga", "N", "N", "N", "N", "N", "N", "N", "Ga", "Ga", "Ga", "Ga", "Ga", "Ga", "Ga", "N", "N", "N", "N", "N", "N", "N", "Ga", "Ga", "Ga", "Ga", "Ga", "Ga", "Ga", "N", "N", "N", "N", "N", "N", "N", "Ga", "Ga", "Ga", "Ga", "Ga", "Ga", "Ga", "N", "N", "N", "N", "N", "N", "N", "Ga", "Ga", "Ga", "Ga", "Ga", "Ga", "Ga", "N", "N", "N", "N", "N", "N", "N", "Si", "Si", "Si", "Si", "Ni", "Ni", "Ni", "Ni", "Ni", "Ni", "Ni", "Ni", "Ni", "Ni", "Ni", "Ni", "Si", "Si", "Si", "Si", "Si", "Si", "Ni", "Ni", "Ni", "Ni", "Ni", "Ni", "Ni", "Ni", "Ni", "Si", "Si", "Si", "Ni", "Ni", "Ni", "Ni", "Ni", "Ni", "Ni", "Ni", "Ni", "Si", "Si", "Si", "Ni", "Ni", "Ni", "Ni", "Ni", "Ni", "Ni", "Ni", "Ni"], "cartesian_positions_angstrom": [[-3.866, 4.453, -15.248], [-3.078, 6.828, -15.206], [-0.712, 7.217, -15.174], [-1.549, 4.945, -15.161], [-4.702, 2.118, -15.154], [-0.705, 0.821, -15.067], [0.896, 5.388, -15.065], [0.096, 3.102, -15.088], [3.302, 5.891, -15.112], [2.522, 3.545, -15.102], [-6.256, 4.007, -15.102], [-2.336, 2.661, -15.086], [-6.111, 2.469, -13.196], [-3.044, 5.463, -13.182], [3.602, 4.641, -13.197], [-1.304, 3.611, -13.177], [-0.499, 5.769, -13.141], [-5.323, 4.981, -13.143], [-2.049, 7.716, -13.125], [-3.896, 3.172, -13.058], [0.412, 1.675, -13.001], [1.217, 3.991, -12.999], [1.93, 6.302, -12.992], [-2.049, 1.402, -12.968], [0.026, 5.503, -10.793], [-0.008, 0.022, -10.782], [-3.17, 5.526, -10.762], [1.557, 2.768, -10.703], [-4.752, 2.757, -10.702], [3.165, 5.545, -10.684], [-1.605, 2.709, -10.667], [-1.576, 6.449, -10.098], [3.187, 3.682, -10.076], [-6.37, 3.674, -10.071], [-3.174, 3.686, -10.047], [1.581, 6.446, -10.037], [-0.027, 3.678, -10.041], [-1.602, 0.892, -10.019], [-1.588, 6.442, -8.129], [3.192, 3.676, -8.104], [-6.377, 3.675, -8.102], [-0.006, 3.683, -8.084], [1.589, 6.439, -8.078], [-3.186, 3.683, -8.083], [-1.592, 0.908, -8.065], [1.595, 2.756, -7.473], [-3.183, 5.526, -7.473], [-1.587, 8.274, -7.464], [-4.782, 2.761, -7.462], [3.183, 5.512, -7.458], [-1.596, 2.755, -7.454], [-0.006, 5.521, -7.46], [-4.782, 2.763, -5.504], [-3.185, 5.525, -5.512], [-1.593, 2.76, -5.499], [-0.003, 5.523, -5.505], [0.004, -0.005, -5.507], [1.596, 2.759, -5.511], [3.187, 5.518, -5.502], [-6.378, 3.681, -4.872], [3.189, 3.677, -4.873], [-3.188, 3.683, -4.873], [-1.595, 6.441, -4.87], [-1.594, 0.916, -4.873], [0.003, 3.68, -4.873], [1.593, 6.443, -4.872], [-6.377, 3.682, -2.917], [3.188, 3.682, -2.917], [-3.188, 3.682, -2.917], [-1.594, 6.443, -2.917], [-1.594, 0.92, -2.917], [0.0, 3.682, -2.917], [1.594, 6.443, -2.917], [-4.783, 2.761, -2.277], [-3.188, 5.522, -2.277], [-1.594, 2.761, -2.277], [0.0, 5.522, -2.277], [0.0, 0.0, -2.277], [1.594, 2.761, -2.277], [3.188, 5.522, -2.277], [-4.783, 2.761, -0.32], [-3.188, 5.522, -0.32], [-1.594, 2.761, -0.32], [0.0, 5.522, -0.32], [0.0, 0.0, -0.32], [1.594, 2.761, -0.32], [3.188, 5.522, -0.32], [-6.377, 3.682, 0.32], [3.188, 3.682, 0.32], [-3.188, 3.682, 0.32], [-1.594, 6.443, 0.32], [-1.594, 0.92, 0.32], [0.0, 3.682, 0.32], [1.594, 6.443, 0.32], [-6.377, 3.682, 2.277], [3.188, 3.682, 2.277], [-3.188, 3.682, 2.277], [-1.594, 6.443, 2.277], [-1.594, 0.92, 2.277], [0.0, 3.682, 2.277], [1.594, 6.443, 2.277], [-4.783, 2.761, 2.917], [-3.188, 5.522, 2.917], [-1.594, 2.761, 2.917], [0.0, 5.522, 2.917], [0.0, 0.0, 2.917], [1.594, 2.761, 2.917], [3.188, 5.522, 2.917], [-4.779, 2.77, 4.86], [-3.187, 5.526, 4.87], [-1.594, 2.76, 4.858], [-0.005, 5.525, 4.86], [0.005, 0.004, 4.858], [1.592, 2.767, 4.858], [3.193, 5.521, 4.86], [-6.376, 3.69, 5.516], [3.18, 3.682, 5.516], [-3.182, 3.677, 5.516], [-1.591, 6.454, 5.517], [-1.589, 0.92, 5.516], [-0.005, 3.681, 5.516], [1.594, 6.445, 5.494], [1.594, 6.447, 7.418], [-0.011, 3.669, 7.453], [-6.385, 3.704, 7.454], [-1.574, 0.923, 7.453], [-3.171, 3.68, 7.461], [3.175, 3.674, 7.461], [-1.597, 6.465, 7.462], [-3.189, 5.526, 8.06], [3.189, 5.542, 8.077], [-4.797, 2.758, 8.077], [0.013, 5.517, 8.078], [0.018, 0.028, 8.152], [-1.582, 2.737, 8.152], [1.564, 2.769, 8.153], [3.199, 5.484, 9.989], [-4.748, 2.795, 9.989], [-0.04, 5.542, 9.99], [-3.188, 5.528, 10.012], [-1.62, 2.707, 10.116], [-7.903, 2.773, 10.117], [1.557, 2.821, 10.118], [-3.178, 3.669, 10.589], [3.169, 3.688, 10.59], [-1.582, 6.464, 10.589], [1.595, 6.448, 10.694], [-6.29, 3.731, 10.819], [-1.597, 0.83, 10.82], [-0.081, 3.738, 10.822], [1.592, 6.446, 12.424], [-5.571, 4.013, 12.46], [4.662, 5.591, 12.461], [-0.686, 4.22, 12.462], [-1.894, 6.363, 12.476], [3.415, 3.477, 12.477], [-3.122, 3.987, 12.478], [-5.017, 2.384, 14.045], [2.974, 5.922, 14.045], [0.447, 5.514, 14.046], [1.292, 1.386, 14.354], [-1.05, 0.955, 14.357], [-0.253, 3.197, 14.358], [-1.918, 4.964, 14.404], [4.635, 4.148, 14.406], [-4.314, 4.709, 14.406], [-1.046, 7.423, 14.359], [-2.62, 2.726, 14.365], [2.07, 3.675, 14.359], [1.594, 6.451, 16.259], [-3.186, 5.526, 16.376], [-0.002, 1.846, 16.396], [0.8, 4.194, 16.31], [-3.987, 3.216, 16.294], [5.588, 5.091, 16.398], [3.175, 4.61, 16.285], [-1.581, 3.665, 16.402], [-6.342, 2.742, 16.31], [2.358, 2.304, 16.396], [-2.44, 1.366, 16.318], [-0.786, 5.997, 16.286], [-5.304, 3.685, 18.356], [4.245, 5.52, 18.354], [-0.532, 4.617, 18.354], [0.273, 6.913, 18.328], [3.454, 3.234, 18.347], [-1.349, 2.276, 18.358], [-3.734, 1.853, 18.343], [-2.107, 6.43, 18.351], [1.042, 2.792, 18.352], [1.867, 5.081, 18.324], [-2.932, 4.141, 18.366], [0.286, 0.465, 18.353], [2.124, 3.694, 20.323], [-2.663, 2.764, 20.369], [-1.056, 7.369, 20.343], [1.336, 1.376, 20.335], [2.913, 5.995, 20.362], [-1.871, 5.074, 20.396], [-4.247, 4.605, 20.378], [-1.068, 0.915, 20.358], [0.516, 5.543, 20.327], [-5.049, 2.304, 20.393], [4.514, 4.145, 20.338], [-0.283, 3.23, 20.342]]}, "structure_relaxed_in_r2scan": {"lattice_angstrom": [[6.377, 5.523, 0.0], [-7.971, 2.761, 0.0], [-4.044, 0.106, 37.505]], "species": ["Si", "Ni", "Ni", "Ni", "Ni", "Si", "Si", "Ni", "Ni", "Ni", "Ni", "Ni", "Si", "Ni", "Si", "Si", "Ni", "Si", "Ni", "Ni", "Ni", "Ni", "Ni", "Ni", "Ga", "Ga", "Ga", "Ga", "Ga", "Ga", "Ga", "N", "N", "N", "N", "N", "N", "N", "Ga", "Ga", "Ga", "Ga", "Ga", "Ga", "Ga", "N", "N", "N", "N", "N", "N", "N", "Ga", "Ga", "Ga", "Ga", "Ga", "Ga", "Ga", "N", "N", "N", "N", "N", "N", "N", "Ga", "Ga", "Ga", "Ga", "Ga", "Ga", "Ga", "N", "N", "N", "N", "N", "N", "N", "Ga", "Ga", "Ga", "Ga", "Ga", "Ga", "Ga", "N", "N", "N", "N", "N", "N", "N", "Ga", "Ga", "Ga", "Ga", "Ga", "Ga", "Ga", "N", "N", "N", "N", "N", "N", "N", "Ga", "Ga", "Ga", "Ga", "Ga", "Ga", "Ga", "N", "N", "N", "N", "N", "N", "N", "Ga", "Ga", "Ga", "Ga", "Ga", "Ga", "Ga", "N", "N", "N", "N", "N", "N", "N", "Ga", "Ga", "Ga", "Ga", "Ga", "Ga", "Ga", "N", "N", "N", "N", "N", "N", "N", "Si", "Si", "Si", "Si", "Ni", "Ni", "Ni", "Ni", "Ni", "Ni", "Ni", "Ni", "Ni", "Ni", "Ni", "Ni", "Si", "Si", "Si", "Si", "Si", "Si", "Ni", "Ni", "Ni", "Ni", "Ni", "Ni", "Ni", "Ni", "Ni", "Si", "Si", "Si", "Ni", "Ni", "Ni", "Ni", "Ni", "Ni", "Ni", "Ni", "Ni", "Si", "Si", "Si", "Ni", "Ni", "Ni", "Ni", "Ni", "Ni", "Ni", "Ni", "Ni"], "cartesian_positions_angstrom": [[-3.889, 4.463, -15.231], [-3.091, 6.85, -15.209], [-0.724, 7.213, -15.189], [-1.576, 4.959, -15.163], [-4.708, 2.138, -15.163], [-0.718, 0.849, -15.038], [0.89, 5.391, -15.038], [0.088, 3.107, -15.105], [3.284, 5.917, -15.113], [2.507, 3.563, -15.096], [-6.271, 4.02, -15.105], [-2.354, 2.663, -15.102], [-6.109, 2.463, -13.251], [-3.061, 5.481, -13.186], [3.587, 4.674, -13.227], [-1.301, 3.589, -13.228], [-0.518, 5.76, -13.147], [-5.34, 4.998, -13.128], [-2.054, 7.72, -13.138], [-3.884, 3.175, -13.046], [0.416, 1.65, -12.999], [1.195, 4.001, -13.007], [1.912, 6.326, -12.958], [-2.069, 1.421, -12.935], [0.04, 5.499, -10.809], [-0.008, 0.037, -10.79], [-3.176, 5.52, -10.754], [1.565, 2.766, -10.74], [-4.746, 2.755, -10.706], [3.175, 5.548, -10.687], [-1.607, 2.711, -10.685], [-1.571, 6.452, -10.114], [3.188, 3.685, -10.076], [-6.359, 3.674, -10.068], [-3.168, 3.687, -10.035], [1.587, 6.445, -10.025], [-0.023, 3.67, -10.049], [-1.596, 0.896, -10.004], [-1.584, 6.445, -8.143], [3.192, 3.679, -8.115], [-6.372, 3.676, -8.113], [-0.003, 3.68, -8.1], [1.592, 6.44, -8.08], [-3.182, 3.683, -8.085], [-1.592, 0.911, -8.065], [1.598, 2.758, -7.471], [-3.179, 5.53, -7.473], [-1.583, 8.275, -7.462], [-4.779, 2.763, -7.455], [3.185, 5.513, -7.45], [-1.591, 2.757, -7.447], [-0.006, 5.52, -7.462], [-4.782, 2.763, -5.505], [-3.184, 5.526, -5.517], [-1.592, 2.761, -5.5], [-0.003, 5.522, -5.511], [0.006, -0.005, -5.511], [1.597, 2.759, -5.516], [3.187, 5.517, -5.502], [-6.376, 3.682, -4.867], [3.19, 3.677, -4.868], [-3.187, 3.685, -4.868], [-1.593, 6.442, -4.866], [-1.592, 0.916, -4.868], [0.004, 3.681, -4.868], [1.593, 6.442, -4.868], [-6.377, 3.682, -2.917], [3.188, 3.682, -2.917], [-3.188, 3.682, -2.917], [-1.594, 6.443, -2.917], [-1.594, 0.92, -2.917], [0.0, 3.682, -2.917], [1.594, 6.443, -2.917], [-4.783, 2.761, -2.277], [-3.188, 5.522, -2.277], [-1.594, 2.761, -2.277], [0.0, 5.522, -2.277], [0.0, 0.0, -2.277], [1.594, 2.761, -2.277], [3.188, 5.522, -2.277], [-4.783, 2.761, -0.32], [-3.188, 5.522, -0.32], [-1.594, 2.761, -0.32], [0.0, 5.522, -0.32], [0.0, 0.0, -0.32], [1.594, 2.761, -0.32], [3.188, 5.522, -0.32], [-6.377, 3.682, 0.32], [3.188, 3.682, 0.32], [-3.188, 3.682, 0.32], [-1.594, 6.443, 0.32], [-1.594, 0.92, 0.32], [0.0, 3.682, 0.32], [1.594, 6.443, 0.32], [-6.377, 3.682, 2.277], [3.188, 3.682, 2.277], [-3.188, 3.682, 2.277], [-1.594, 6.443, 2.277], [-1.594, 0.92, 2.277], [0.0, 3.682, 2.277], [1.594, 6.443, 2.277], [-4.783, 2.761, 2.917], [-3.188, 5.522, 2.917], [-1.594, 2.761, 2.917], [0.0, 5.522, 2.917], [0.0, 0.0, 2.917], [1.594, 2.761, 2.917], [3.188, 5.522, 2.917], [-4.78, 2.768, 4.862], [-3.188, 5.525, 4.874], [-1.596, 2.759, 4.86], [-0.005, 5.524, 4.862], [0.004, 0.003, 4.86], [1.591, 2.767, 4.86], [3.192, 5.52, 4.862], [-6.376, 3.69, 5.511], [3.18, 3.682, 5.517], [-3.183, 3.678, 5.517], [-1.592, 6.453, 5.517], [-1.589, 0.919, 5.511], [-0.006, 3.682, 5.511], [1.594, 6.446, 5.491], [1.595, 6.448, 7.421], [-0.012, 3.67, 7.453], [-6.384, 3.704, 7.454], [-1.575, 0.923, 7.454], [-3.173, 3.68, 7.468], [3.175, 3.676, 7.468], [-1.597, 6.464, 7.467], [-3.189, 5.527, 8.065], [3.189, 5.543, 8.077], [-4.796, 2.758, 8.077], [0.013, 5.519, 8.075], [0.018, 0.028, 8.141], [-1.583, 2.738, 8.141], [1.564, 2.77, 8.141], [3.196, 5.487, 9.998], [-4.749, 2.795, 9.998], [-0.041, 5.544, 9.995], [-3.189, 5.529, 10.029], [-1.623, 2.708, 10.112], [-7.904, 2.773, 10.112], [1.556, 2.823, 10.112], [-3.179, 3.666, 10.583], [3.164, 3.691, 10.584], [-1.581, 6.468, 10.582], [1.593, 6.449, 10.703], [-6.287, 3.738, 10.809], [-1.595, 0.825, 10.81], [-0.088, 3.743, 10.808], [1.592, 6.446, 12.442], [-5.598, 4.048, 12.467], [4.708, 5.598, 12.468], [-0.701, 4.193, 12.463], [-1.913, 6.404, 12.483], [3.381, 3.437, 12.486], [-3.07, 3.984, 12.486], [-5.025, 2.375, 14.056], [2.968, 5.93, 14.053], [0.457, 5.515, 14.057], [1.288, 1.358, 14.354], [-1.074, 0.971, 14.362], [-0.229, 3.21, 14.349], [-1.9, 4.972, 14.397], [4.616, 4.161, 14.393], [-4.315, 4.686, 14.395], [-1.063, 7.403, 14.392], [-2.633, 2.745, 14.399], [2.088, 3.67, 14.391], [1.592, 6.446, 16.245], [-3.189, 5.522, 16.359], [-0.004, 1.843, 16.392], [0.8, 4.198, 16.317], [-3.991, 3.22, 16.299], [5.59, 5.096, 16.396], [3.181, 4.608, 16.287], [-1.576, 3.656, 16.402], [-6.336, 2.73, 16.316], [2.353, 2.294, 16.392], [-2.451, 1.358, 16.329], [-0.787, 5.983, 16.291], [-5.304, 3.686, 18.383], [4.244, 5.515, 18.375], [-0.534, 4.611, 18.381], [0.275, 6.898, 18.322], [3.459, 3.226, 18.336], [-1.348, 2.269, 18.358], [-3.74, 1.856, 18.347], [-2.107, 6.422, 18.34], [1.039, 2.796, 18.346], [1.879, 5.084, 18.323], [-2.931, 4.141, 18.366], [0.293, 0.463, 18.347], [2.126, 3.688, 20.302], [-2.662, 2.764, 20.355], [-1.058, 7.363, 20.31], [1.332, 1.38, 20.337], [2.91, 5.999, 20.376], [-1.872, 5.072, 20.405], [-4.243, 4.611, 20.39], [-1.066, 0.913, 20.361], [0.524, 5.544, 20.335], [-5.054, 2.297, 20.394], [4.522, 4.14, 20.334], [-0.283, 3.225, 20.353]]}}], "notes_on_the_results": {"notes": ["the search could add or remove atoms at the chemical potentials given, as if from a reservoir, and the interface energy includes what that gained; had the two crystals been their only source, with pure elements left over, the same cells would give 2.19 J/m², or less if those elements reacted in turn"]}, "run_times": ["structure search with the learned potential PET-MAD (205 atoms): 911 s on 16 vCPUs (AMD EPYC).", "r²SCAN relaxation in our DFT code (205 atoms): 348 s on 16 vCPUs (AMD EPYC).", "r²SCAN single point in our DFT code (205 atoms): 1,882 s on 16 vCPUs (AMD EPYC)."]}